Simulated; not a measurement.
{"formula": "Li3GaSiO5", "space_group": "Pna2_1", "property": "spin–orbit splittings at the band edges", "method": {"name": "r²SCAN with spin–orbit coupling", "program": "dft", "known_error": "In our tests on 11 semiconductors with no atom heavier than tellurium, r²SCAN's split-off energies were typically 5% under the measured ones (in Carrier and Wei, arXiv:cond-mat/0403409), while its gaps are usually too narrow, and its spin splittings have had only one test against measurement (Sakano et al., arXiv:1205.3005)."}, "notes": ["The bands, and so the gap, were made self-consistent with spin–orbit coupling, with no atom moved.", "Coordinates of k are in the reciprocal axes of the conventional cell.", "The remaining notes are on the crystal's structure and ground state.", "The gap in r²SCAN is typically 20 to 30% too narrow, by our tests."], "structure": {"cell": {"a": 5.376, "b": 15.544, "c": 4.846}, "sites": [["Li", "4a", 0.1647, 0.0053, 0], ["Li", "4a", 0.167, 0.593, 0.0032], ["Li", "4a", 0.1776, 0.1952, 0.0035], ["Ga", "4a", 0.1684, 0.8009, 0.0049], ["Si", "4a", 0.1665, 0.4024, 0.9997], ["O", "4a", 0.119, 0.6015, 0.4017], ["O", "4a", 0.1597, 0.2034, 0.4076], ["O", "4a", 0.1821, 0.3949, 0.3427], ["O", "4a", 0.1838, 0.9859, 0.3994], ["O", "4a", 0.1867, 0.8132, 0.3876]], "relaxed_in": "r²SCAN", "starting_structure": "a calculated one from the Materials Project"}, "values": {"r²SCAN_gap_without_the_coupling_eV": 4.55, "r²SCAN_gap_with_the_coupling_eV": 4.55, "valence_top_at": "near k = (0, 0.08, 0.46)", "conduction_bottom_at": "Γ", "valence_spin_splitting_meV": 0, "conduction_spin_splitting_meV": 0, "conduction_spin_splitting_coefficient_α_eV_Å": "under 0.05"}, "ground_state": {"method": "r²SCAN", "program": "dft", "energy_above_hull_meV_per_atom": 0, "magnetic_order": "none"}, "notes_on_the_results": {"notes": ["Without the coupling, neither edge is a threefold level that lies clear of the other bands, so no split-off energy is given.", "Spins at the valence edge: the band's two branches lie within 1 meV of each other. The edge lies 0.064 Å⁻¹ from the zone-boundary point k = (0, 0, 0.5), where time reversal makes them meet, and 2.6 meV higher than the band there. That is more than the splitting, so the edge has been moved by something else, and no linear coefficient describes it.", "Spins at the conduction edge: the band's two branches lie within 1 meV of each other. Near Γ they have no splitting that is linear in k, or one with a coefficient under 0.05 eV Å."]}, "run_times": {"this_property": ["r²SCAN+SOC single point with band energies (40 atoms, 24 k-points, with a search for the band edges over many further k-points): 2.2 min on 16 vCPUs (AMD EPYC)."]}}